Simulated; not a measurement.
{"property": "formation energy and charge levels of a defect in a 2D semiconductor or insulator", "host": "monolayer SnSe (puckered)", "formula": "SnSe", "defect": "P on a site of Se", "symbol": "P_Se", "series": ["Atoms on a site of Se, in monolayer SnSe, with what is put in changing", "Monolayers with P on the site of an anion, with the host changing"], "method": "Plane-wave PAW DFT in our DFT code, on a free-standing monolayer that repeats only in its plane, with no symmetry and no vibrations. r²SCAN+rVV10 made 90 rough relaxations in a cell of 48 sites at one k-point, from different sites, remade bonds, random moves and net spins, and from the lowest neutral shapes among 120 relaxations in the learned potential PET-MAD and in another. r²SCAN+rVV10 relaxed the lowest few at each charge in the main cell of 100 sites at Γ, and HSE06, which has no dispersion here, relaxed the lowest few of those, and each charge's shape at the next. r²SCAN+rVV10 also tried HSE06's lowest. rev-vdW-DF2 relaxed only r²SCAN+rVV10's lowest, or failing that HSE06's. Each of these three functionals has its own lattice, which is held. Forces were brought under 0.025 eV/Å. The charges from −2 to +2 were tried. The screened hybrid is a single point on HSE06's structure. It is r²SCAN with a share of exact exchange that follows the sheet's calculated screening, from 7% at short range to 100% at long range. Spin–orbit coupling is only in the values that name it, which are single points with any moment along the normal. Each listed charge's lowest state in the main cell was tested by our DFT code's search for lower electronic states. A charged cell is corrected to a lone defect by our own form of the dielectric-slab correction (after Komsa and others, Phys. Rev. X 4, 031044), with r²SCAN+rVV10's static polarisabilities and the far atoms' potentials.", "lab_check_and_known_error": "This kind missed its lab check for levels, sites and ionisation energies, and passed it for the type of doping. The levels were measured by tunnelling in Mo and W dichalcogenides on substrates, while these sheets are free, and are themselves uncertain by 0.1 to 0.35 eV. With spin–orbit shifts added, HSE06's one-electron levels missed 21 measured depths by 0.30 eV on average (14% of the gap, against a mark of 10%), mostly by being shallower, and ordered 87% of clearly different pairs rightly. Its charge transition levels missed 12 by 0.29 eV (15%), the screened hybrid's by 0.27 (14%), and both ordered only 55% rightly. HSE06 had the measured type of doping in 24 of 26 cases, and the site, shape or spin in 10 of 14, some of them measured on thicker crystals, and two hosts' ionisation energies missed by 3% on average. Before doubtful measurements were set aside those were 25 of 29, 10 of 15 and, for three hosts, 6%. No formation energy was checked against a measurement. In r²SCAN+rVV10, and mostly in Mo and W dichalcogenides, a cell about twice as large moved formation energies and levels by 0.02 eV on average (under 1% of the mean energy or gap), though a shallow carrier's can move by 0.2. In that functional VASP repeated 49 formation energies to 0.02 eV on average (0.7% of their mean size), and 99 levels to under 0.01 eV (0.3% of the gap). In 59 cases from across this kind, a search with three times the starts found an HSE06 state that was over 0.1 eV lower (4% of a typical gap) at 10 of 195 charges, by up to 0.85 eV, though at none in a Mo or W dichalcogenide.", "definitions": "A defect counts as named while its guests stay near their sites and no other atom leaves its own by most of a bond. Other defects of the same atoms, such as swaps, weren't searched in full. Charge transition levels are thermodynamic, between the lowest shapes and spins found at each charge, and include the weakly screened energy of charging a sheet in vacuum. Of the band gaps, only the screened hybrid's and G₀W₀'s have that energy too, so a level just beyond another method's edge (a negative depth) can be inside a free sheet's gap. The screened hybrid's depths can be a few tenths of an eV too large, as its gap is mostly wider than G₀W₀'s and lacks spin–orbit coupling. A substrate or a dielectric would narrow the gap, and make donors and acceptors shallower. A carrier spreads over the cell if its mean weight on the outer half of the atoms is over 60% of that on all. A charge that is only such a carrier isn't counted, and a method that doesn't hold a charge has no value for its levels. A defect that is positive at mid-gap acts as a donor, and one that is negative as an acceptor, while a neutral one may still be a deep trap. There two charges are given where a level lies within 0.1 eV, and a neutral defect's spread carrier counts as given up. The screening length is 2π times the in-plane polarisability. One-electron levels are Kohn–Sham eigenvalues above that method's valence band, aligned by the far atoms with no charge correction. They're among the ten bands on either side of the last filled one, less those that spread over the cell. Without spin or spin–orbit coupling each holds two electrons. HSE06's solid reservoirs have r²SCAN+rVV10's cells, which are scaled to its own minimum unless they hold layers, chains or molecules. In a limit that is rich in one of the host's elements, the monolayer sets the other's, and no further compound is considered. A method in which the monolayer is unstable against its elements has no such limits. Heights count from the bent sheet, and nearest atoms are in Å from the defect's middle, with z along the normal. Moments are Hirshfeld's. A small v is a vacancy.", "notes": ["At the charge +2, r²SCAN+rVV10 didn't hold a further hole at the defect.", "In r²SCAN+rVV10 the level to the charge -2 lies well inside the conduction band, and isn't listed."], "host_values": {"lattice_constants_Å": {"HSE06": [4.196, 4.51], "r²SCAN+rVV10": [4.168, 4.492], "rev-vdW-DF2": [4.267, 4.393]}, "bonds_in_HSE06_Å": {"Sn–Se": [2.69, 2.82]}, "band_gap_eV": {"HSE06": 1.6, "screened hybrid": 2.19, "r²SCAN+rVV10": 1.39, "rev-vdW-DF2": 1.01, "r²SCAN+rVV10 with spin–orbit coupling": 1.3, "G₀W₀ from r²SCAN, on HSE06's structure": 2.22}, "valence_band_from_the_vacuum_eV": {"HSE06": -4.77, "screened hybrid": -5.08, "r²SCAN+rVV10": -4.65, "rev-vdW-DF2": -4.53, "r²SCAN+rVV10 with spin–orbit coupling": -4.64}, "static_screening_length_in_r²SCAN+rVV10_Å": 116.7, "carriers_trapped_by_the_perfect_sheet": {"about": "In the same cells and methods, the sheet with no defect was searched for a pair of holes or of electrons that traps itself, from joined atoms and broken bonds, and in HSE06 for a single carrier, from a few distortions. A positive depth means that they are lower trapped than in the band, and a negative one that the state is metastable. No barrier to trapping was calculated, and none of this was checked against a measurement.", "states": [{"carriers": "two electrons", "structure_in_HSE06": "Of the host's atoms, these have drawn together: Se–Sn from 3.37 to 2.87 Å, Se–Sn from 3.37 to 2.95 Å and Sn–Sn from 4.20 to 3.13 Å. Of the host's atoms, these have drawn apart: Se–Sn from 2.82 to 3.43 Å (×2). The sheet bends by 0.4 Å across the cell.", "transition": "(0/-2)", "below_the_conduction_band_eV": {"HSE06": -0.22, "screened hybrid": 0.1, "r²SCAN+rVV10": -0.31}}]}, "formation_energy_eV_per_formula_unit": {"HSE06": -0.79, "r²SCAN+rVV10": -0.65, "rev-vdW-DF2": -0.69}}, "formation_energy_when_neutral_eV": {"caution": "Some of these results are doubtful; see the notes after them.", "from black P and solid Se (P3_121)": {"HSE06": 1.84, "r²SCAN+rVV10": 1.68, "rev-vdW-DF2": 1.49}, "on the two limits": "They are lower bounds, since a guest's own compounds with the host's elements may form first, which can raise them by several eV.", "Sn-rich, with P from black P": {"HSE06": 1.06, "r²SCAN+rVV10": 1.03, "rev-vdW-DF2": 0.8}, "Se-rich, with P from black P": {"HSE06": 1.84, "r²SCAN+rVV10": 1.68, "rev-vdW-DF2": 1.49}, "notes_on_the_results": {"caution": ["A carrier spreads over the cell, so this value depends on the cell's size. In r²SCAN+rVV10 it moves by +0.16 eV from Γ to the zone's boundary."]}}, "charge_with_the_Fermi_level_at_mid_gap": {"HSE06": "-1", "screened hybrid": "-1", "r²SCAN+rVV10": "-1", "rev-vdW-DF2": "-1"}, "charges_stable_within_the_gap": {"HSE06": [1, 0, -1], "screened hybrid": [1, 0, -1]}, "charge_transition_levels": [{"transition": "(+1/0)", "caution": "Some of these results are doubtful; see the notes after them.", "from_the_vacuum_eV": {"HSE06": -4.52, "screened hybrid": -4.58, "r²SCAN+rVV10": -4.77, "rev-vdW-DF2": -4.78, "r²SCAN+rVV10 with spin–orbit coupling": -4.79}, "above_the_valence_band_eV": {"HSE06": 0.25, "screened hybrid": 0.5, "r²SCAN+rVV10": -0.12, "rev-vdW-DF2": -0.25, "r²SCAN+rVV10 with spin–orbit coupling": -0.14}, "below_the_conduction_band_eV": {"HSE06": 1.35, "screened hybrid": 1.69, "r²SCAN+rVV10": 1.51, "rev-vdW-DF2": 1.26, "r²SCAN+rVV10 with spin–orbit coupling": 1.44}, "notes_on_the_results": {"caution": ["A carrier spreads over the cell at one of the two charges, so this value depends on the cell's size. In r²SCAN+rVV10 it moves by +0.18 eV from Γ to the zone's boundary. At the charge +1 the carrier is lower when spread over the cell in r²SCAN+rVV10, where a higher state that holds it is counted."]}}, {"transition": "(0/-1)", "caution": "Some of these results are doubtful; see the notes after them.", "from_the_vacuum_eV": {"HSE06": -4.45, "screened hybrid": -4.53, "r²SCAN+rVV10": -4.37, "rev-vdW-DF2": -4.3, "r²SCAN+rVV10 with spin–orbit coupling": -4.37}, "above_the_valence_band_eV": {"HSE06": 0.33, "screened hybrid": 0.55, "r²SCAN+rVV10": 0.29, "rev-vdW-DF2": 0.24, "r²SCAN+rVV10 with spin–orbit coupling": 0.27}, "below_the_conduction_band_eV": {"HSE06": 1.27, "screened hybrid": 1.64, "r²SCAN+rVV10": 1.1, "rev-vdW-DF2": 0.78, "r²SCAN+rVV10 with spin–orbit coupling": 1.03}, "notes_on_the_results": {"caution": ["A carrier spreads over the cell, so this is a shallow, band-like level whose depth is mostly set by the cell's size, above all in the screened hybrid. In r²SCAN+rVV10 it moves by -0.15 eV from Γ to the zone's boundary."]}}], "agreement_of_the_methods": "HSE06, r²SCAN+rVV10 and rev-vdW-DF2 agree on the sign of the formation energy from the elements, and span 0.35 eV, or 19% of the largest. HSE06, screened hybrid, r²SCAN+rVV10 and rev-vdW-DF2 agree on its charge at mid-gap. From the vacuum, the 4 functionals' (+1/0) levels span 0.26 eV, or 16% of HSE06's gap. From the vacuum, the 4 functionals' (0/-1) levels span 0.23 eV, or 14% of HSE06's gap.", "states": [{"charge": 1, "method": "HSE06", "net_spin_μB": 0, "structure": "One P lies 0.81 Å inwards and 0.96 Å sideways from a site of Se, with 1 Se at 2.33 Å and 3 Sn at 2.62, 2.70 and 2.89 Å. From it, that site's other neighbours are 1 Sn at 4.13 Å. Of the host's atoms, these have drawn together: Se–Sn from 3.37 to 2.80 Å (×2), Se–Sn from 3.37 to 2.93 Å and Se–Sn from 3.37 to 2.96 Å. Of the host's atoms, these have drawn apart: Se–Sn from 2.82 to 3.28 Å (×2) and Se–Sn from 2.82 to 3.36 Å. The sheet bends by 0.2 Å across the cell.", "Bader_charges_e": ["P -0.63"], "one_electron_levels_in_the_gap_eV": {"HSE06": [], "r²SCAN+rVV10 with spin–orbit coupling": []}, "charge_correction_eV": 0.42, "nearest_atoms": ["P 0.32 -0.36 0.35", "Se 1.73 -1.70 -0.93", "Sn 1.60 1.83 1.23", "Sn -0.69 0.23 -2.00", "Sn 1.79 -2.44 1.70", "Sn -2.22 -2.01 1.14", "Sn -2.60 2.41 1.26", "Se -2.55 -1.79 -1.53", "Se 1.85 2.61 -1.35", "Se 3.92 0.38 1.27", "Se -2.26 2.47 -1.40", "Se -0.35 -4.11 1.22", "Sn 3.98 0.05 -1.39"], "next_states_found": [{"higher_by_eV": {"HSE06": 0.07}, "net_spin_μB": 0, "structure": "One P lies 0.67 Å inwards and 0.55 Å sideways from a site of Se, with 1 Se at 2.33 Å and 3 Sn at 2.66, 2.68 and 2.75 Å. Of the host's atoms, these have drawn together: Se–Sn from 3.37 to 2.85 Å. Of the host's atoms, these have drawn apart: Se–Sn from 2.82 to 3.78 Å. The sheet bends by 0.2 Å across the cell."}]}, {"charge": 0, "method": "HSE06", "net_spin_μB": 1, "structure": "One P lies 0.05 Å inwards and 0.18 Å sideways from a site of Se, with 3 Sn at 2.60 and 2.69 (×2) Å. The sheet bends by 0.2 Å across the cell.", "largest_moments_μB": ["P 0.10"], "Bader_charges_e": ["P -1.06"], "holes_spread_over_the_cell": 1, "one_electron_levels_in_the_gap_eV": {"HSE06": [], "r²SCAN+rVV10 with spin–orbit coupling": []}, "nearest_atoms": ["P 0.00 0.00 1.05", "Sn 1.94 1.84 1.29", "Sn -1.94 1.84 1.29", "Sn 0.00 -0.19 -1.54", "Sn 2.00 -2.31 1.16", "Sn -1.99 -2.31 1.17", "Se -2.12 -2.12 -1.50", "Se 2.12 -2.12 -1.51", "Se 2.09 2.42 -1.37", "Se -2.09 2.42 -1.37", "Se 4.15 0.11 1.14", "Se -4.16 0.11 1.14"]}, {"charge": -1, "method": "HSE06", "net_spin_μB": 0, "structure": "One P lies 0.12 Å inwards and 0.19 Å sideways from a site of Se, with 3 Sn at 2.58 and 2.67 (×2) Å.", "Bader_charges_e": ["P -1.13"], "one_electron_levels_in_the_gap_eV": {"HSE06": [], "r²SCAN+rVV10 with spin–orbit coupling": []}, "charge_correction_eV": 0.45, "nearest_atoms": ["P 0.00 0.00 1.07", "Sn 1.93 1.82 1.41", "Sn -1.93 1.82 1.41", "Sn 0.00 -0.19 -1.50", "Sn -1.99 -2.30 1.32", "Sn 1.99 -2.30 1.32", "Se 2.14 -2.11 -1.36", "Se -2.13 -2.11 -1.36", "Se 2.09 2.42 -1.24", "Se -2.09 2.42 -1.25"]}], "lowest_neutral_shapes_of_the_search": [{"method": "r²SCAN+rVV10, roughly, in the small cell", "above_the_lowest_eV": 0.0, "net_spin_μB": 1, "structure": "One P lies 0.20 Å inwards and 0.12 Å sideways from a site of Se, with 3 Sn at 2.58 and 2.71 (×2) Å."}, {"method": "r²SCAN+rVV10, roughly, in the small cell", "above_the_lowest_eV": 0.06, "net_spin_μB": 1, "structure": "One P lies 0.08 Å inwards and 0.10 Å sideways from a site of Se, with 3 Sn at 2.58, 2.61 and 2.68 Å."}, {"method": "r²SCAN+rVV10, roughly, in the small cell", "above_the_lowest_eV": 0.08, "net_spin_μB": 1, "structure": "One P lies 0.13 Å inwards and 0.09 Å sideways from a site of Se, with 4 Sn at 2.60, 2.62, 2.73 and 2.86 Å. Of the host's atoms, these have drawn together: Se–Sn from 3.36 to 2.92 Å. Of the host's atoms, these have drawn apart: Se–Sn from 2.81 to 3.36 Å and Se–Sn from 2.81 to 3.45 Å."}, {"method": "r²SCAN+rVV10, roughly, in the small cell", "above_the_lowest_eV": 1.2, "net_spin_μB": 1, "structure": "One Sn lies 1.30 Å inwards and 1.16 Å sideways from a site of Sn, with 1 P at 2.47 Å, 2 Se at 2.52 and 2.67 Å and 1 Sn at 3.02 Å. One P lies 0.45 Å outwards and 0.20 Å sideways from a site of Se, with 3 Sn at 2.47, 2.61 and 2.64 Å. Those two sites are 2.70 Å apart. Of the host's atoms, these have drawn apart: Se–Sn from 2.69 to 4.26 Å."}], "run_times": ["r²SCAN+rVV10 single point in our DFT code (48 atoms): 23 s on 4 vCPUs (AMD EPYC).", "r²SCAN+rVV10 rough relaxations of the search, up to eight in turn, in our DFT code, 22 runs (48 atoms): 114 to 5,110 s each on 4 vCPUs (AMD EPYC, Intel Xeon).", "relaxations with a learned potential, and not DFT (48 atoms): 6 s on one shared H100.", "relaxations with the learned potential PET-MAD, and not DFT (48 atoms): 119 s on 16 vCPUs (AMD EPYC).", "r²SCAN+rVV10 single point in our DFT code, 5 runs (100 atoms): 43 to 123 s each on 16 vCPUs (AMD EPYC, Intel Xeon).", "r²SCAN+rVV10 relaxation in our DFT code, 16 runs (100 atoms): 154 to 1,174 s each on 16 vCPUs (AMD EPYC, Intel Xeon).", "HSE06 single point in our DFT code (100 atoms): 12 s on one H200.", "HSE06 relaxation in our DFT code, 7 runs (100 atoms): 14 to 39 s each on one H100.", "HSE06 search for a lower electronic state in our DFT code, 4 runs (100 atoms): 35 to 44 s each on one H100.", "r²SCAN+rVV10 search for a lower electronic state in our DFT code, 4 runs (100 atoms): 200 to 487 s each on 16 vCPUs (AMD EPYC, Intel Xeon).", "screened hybrid single point in our DFT code (100 atoms): 36 s on one H200.", "screened hybrid single point with a search for a lower electronic state in our DFT code, 3 runs (100 atoms): 47 to 113 s each on one H100.", "rev-vdW-DF2 single point in our DFT code (100 atoms): 33 s on 16 vCPUs (AMD EPYC).", "rev-vdW-DF2 relaxation with a search for a lower electronic state in our DFT code, 3 runs (100 atoms): 123 to 799 s each on 16 vCPUs (AMD EPYC, Intel Xeon).", "r²SCAN+rVV10 spin–orbit single point in our DFT code (100 atoms): 15 s on one H200.", "r²SCAN+rVV10 spin–orbit single point with a search for a lower electronic state in our DFT code, 3 runs (100 atoms): 13 to 34 s each on one H100."]}